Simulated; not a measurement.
{"formula": "La2AuP2O", "space_group": "C2/m", "property": "surface energy and work function", "of": {"face": "(0 1 0)", "termination": "La2AuP2O, with La2AuP2O at 2.14 Å beneath it as cut"}, "method": {"name": "r²SCAN on a slab", "program": "dft", "known_error": "In our r²SCAN tests, work functions were 0.2 eV too low on average and up to 0.7 (37 faces of 16 crystals), and five elements' mean surface energies within 21% of measurement; compounds' are untested."}, "notes": ["The surface stress is rough: in our test on one face of a metal, it went from 0.8 to 1.9 N/m with the mesh and the thickness.", "The cut breaks 13.5 La–P (3.04 to 3.38 Å), 6.7 La–Au (3.32 to 3.37 Å), 3.4 Au–P (2.42 Å) and 3.4 La–O (2.42 Å) bonds per nm², for the two new faces together.", "The slab is bare and stoichiometric. A learned potential (PET-OMat) chose its cut and starting positions, from which r²SCAN relaxed it. A reconstruction may have been missed, and no other thickness was tried.", "The values leave out spin–orbit coupling."], "caution": "Some of these results are doubtful; see the notes after them.", "structure": {"cell": {"a": 15.456, "b": 4.281, "c": 10.099, "beta": 130.46}, "sites": [["La", "4i", 0.1323, 0, 0.4522], ["La", "4i", 0.174, 0, 0.1147], ["Au", "4i", 0.413, 0, 0.2023], ["P", "4i", 0.1456, 0, 0.7674], ["P", "4i", 0.4537, 0, 0.8585], ["O", "4i", 0.2767, 0, 0.4243]], "relaxed_in": "r²SCAN", "starting_structure": "a calculated one from the Materials Project", "slab": {"atoms": 60, "thickness_A": 10.7, "surface_cell": {"a": 10.1, "b": 11.76, "gamma": 89.7}}}, "values": {"surface_energy_J_per_m2": 1.09, "work_function_eV": null, "tensile_surface_stress_averaged_over_directions_N_per_m": 0.5, "outer_atoms_move_out_from_slab_middle_A": {"La": {"least": -0.22, "greatest": -0.08}, "Au": -0.31, "P": 0.17, "O": -0.1}}, "ground_state": {"method": "r²SCAN", "program": "dft", "energy_above_hull_meV_per_atom": 0, "magnetic_order": "none"}, "notes_on_the_results": {"notes": ["The crystal has next to no gap, but the slab has one of 0.24 eV, and its Fermi level is taken at the middle of that. So its levels are unreliable, and aren't given as values.", "The remaining notes are on the crystal's structure and ground state.", "The ground state's bands, in r²SCAN, touch or overlap only slightly, and that functional can close a real gap."]}, "run_times": {"this_property": ["The learned potential PET-OMat, first guess at the structure, which DFT may not use (12 atoms): 7 s on 4 vCPUs (Intel Xeon).", "The learned potential PET-OMat, screening and relaxations of candidate slabs, 3 runs (at most 112 atoms): from 45 s (1 face) to 3.3 min (14 faces) on 16 vCPUs, summing to 5.1 min.", "r²SCAN relaxation in a fixed cell, 3 runs (cell with vacuum): from 1.7 min (48 atoms, 18 k-points, 7 steps) to 2.7 min (60 atoms, 16 k-points, 6 steps) on 16 vCPUs (AMD EPYC), summing to 6.5 min.", "r²SCAN single point, 6 runs: from 41 s (12 atoms, 780 k-points) to 1.7 min (60 atoms, 30 k-points, cell with vacuum) on 16 vCPUs (AMD EPYC), summing to 7.5 min.", "r²SCAN single point with band energies (60 atoms, 30 k-points, bands at 14 k-points, cell with vacuum): 2.8 min on 16 vCPUs (AMD EPYC).", "Together these used 5.8 vCPU-hours.", "These runs were for 3 cuts of its faces together."]}}